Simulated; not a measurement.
{"formula": "Ta2V3Si", "space_group": "P6_3/mmc", "property": "plasma frequency and Fermi velocity", "method": {"name": "r²SCAN", "program": "The DFT code and BoltzTraP2 26.3.1", "known_error": "In our tests on 28 metals, its plasma frequencies missed the measured ones by 13% in the median and were mostly too high, most of all in the magnets Fe and FeSn, at 1.7 and 2.6 times the measured."}, "notes": ["BoltzTraP2 interpolated the bands from 1596 irreducible k-points. The sums over the Fermi surface are at 300 K, without spin–orbit coupling. The plasma frequency is Drude's, unscreened. All electrons are taken to have one mean free path λ, which isn't calculated. Correlations that make electrons heavier are left out."], "structure": {"cell": {"a": 4.915, "c": 8.349}, "sites": [["Ta", "4f", "1/3", "2/3", 0.0616], ["V", "6h", 0.8292, 0.6584, 0.25], ["Si", "2a", 0, 0, 0]], "relaxed_in": "r²SCAN", "starting_structure": "a calculated one from the Materials Project"}, "values": {"plasma_frequency_eV": 3.44, "rms_fermi_velocity_1e5_m_per_s": 2.75, "resistivity_times_mean_free_path_1e-16_ohm_m2": 12.5, "lowest_plasma_frequency_eV": 3.11, "highest_plasma_frequency_eV": 4.02, "resistivity_times_mean_free_path_along_best_axis_1e-16_ohm_m2": 9.38, "resistivity_times_mean_free_path_along_worst_axis_1e-16_ohm_m2": 14.9}, "ground_state": {"method": "r²SCAN", "program": "dft", "energy_above_hull_meV_per_atom": 36, "magnetic_order": "none"}, "notes_on_the_results": {"notes": ["The plasma frequency is 3.11 eV in the ab plane and 4.02 along c, with a root mean square of 3.44.", "The resistivity times λ is 14.9 × 10⁻¹⁶ Ω m² in the ab plane and 9.38 along c, with a harmonic mean of 12.5."]}, "run_times": {"this_property": ["r²SCAN single point with band energies (12 atoms, 320 k-points, bands at 56 k-points): 12 s on 4 vCPUs (AMD EPYC).", "r²SCAN single point with band energies, 9 runs (12 atoms, 320 k-points): from 5 s (bands at 120 k-points) to 66 s (bands at 798 k-points) on 16 vCPUs, summing to 3.5 min.", "BoltzTraP2, band interpolation and Boltzmann transport, 5 runs (12 atoms): from 4 s (10 bands, 56 irreducible k-points) to 26 s (10 bands, 1,596 irreducible k-points) on 4 vCPUs (Intel Xeon), summing to 46 s.", "Together these used 59 vCPU-minutes."]}}